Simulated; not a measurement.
{"material": "Fm-3m CoSi₂(110) on R-3 Mo₃Te₄(10-11)", "family": "joints between two conductors", "design": {"substrate": "Mo3Te4", "film": "CoSi2", "fit": 1}, "method": "One abrupt interface between two stoichiometric slabs in vacuum, at 0 K, with the film strained to the substrate. Indices are on the axes of each space group's standard setting. Each crystal was relaxed beforehand in r²SCAN+rVV10 in VASP. The learned potential PET-MAD ranked its faces and endings, and with D3 chose the arrangement, and but for magnetic metals and some other magnets set the film's thinning and inner displacements and each slab's far face, which DFT holds as they are. r²SCAN+rVV10 in our DFT code (PAW, 480 eV, dipole correction) relaxed up to 6 Å on each side of the interface, and the same atoms of each slab alone, for up to three pairs of endings. The values are those of the pair with the highest work of separation less the cost of its two cuts, which is the potential's less what the bare slabs gain in DFT.", "check_against_measurements": {"summary": "The works were compared with published values for 30 pairs. The 6 pairs of solid elements, whose values rest on estimated surface energies, were 0.27 J/m² off (root mean square), but the 24 of a metal on a carbide, nitride or boride, mostly measured as liquid drops and then raised by 28% (the median by which the solid metals' calculated surface energies exceed their liquids' measured surface tensions), were 1.3 J/m² too high on average, and their differences hardly beat predicting none (1.15 against 1.26 J/m²). The work functions of 41 faces, nearly all of elements, were 0.31 eV off, and 0.11 eV too low on average. Works between other compounds, and the distance, are unchecked. About a fifth of the library was added after this comparison: most of its magnets, ordered alloys and semimetals, every crystal of over 24 atoms, and those with Pr, Nd or a noble gas.", "properties": {"work of separation": {"bar": "missed, with an error in a change of 1.18 J/m², against a bar of 0.45 and 1.44 for predicting no change", "least_change_taken_as_resolved": "1.45 J/m²"}, "contact potential": {"bar": "missed, with an error in a change of 0.41 eV, against a bar of 0.30 and 0.82 for predicting no change", "least_change_taken_as_resolved": "0.45 eV"}}}, "warnings": ["Nothing tests how far the two crystals would react in time, or whether this interface could be grown. Other faces, endings or oxygen contents can give very different values."], "substrate": {"formula": "Mo3Te4", "space_group": "R-3", "lattice_lengths_A": [10.278, 10.278, 11.773], "face": "(10-11)", "cells_in_the_ending": 1, "outer_planes_before_relaxing": "Te, MoTe at 0.8 Å, Te at 1.0 Å, MoTe at 2.0 Å", "on_the_relaxed_bare_face": "each element's outermost atom lies at a depth of 0.0 Å for Te and 1.0 Å for Mo", "bare_work_function_eV": 5.06}, "film": {"formula": "CoSi2", "space_group": "Fm-3m", "lattice_lengths_A": [5.308, 5.308, 5.308], "face": "(110)", "cells_in_the_ending": 1, "outer_planes_before_relaxing": "CoSi₂, CoSi₂ at 1.9 Å", "on_the_relaxed_bare_face": "each element's outermost atom lies at a depth of 0.0 Å for Co and 0.1 Å for Si", "note": "The lattice lengths are the unstrained crystal's, and the bare levels the strained film's.", "bare_work_function_eV": 5.1}, "fit": "8 cells of CoSi₂(110) on 3 of Mo₃Te₄(10-11), with [001] along [1-210], in 151.7 Å² and 252 atoms; the film is strained by −1.7% and −3.2% in the plane and +2.0% along its normal", "values": {"work_of_separation_J_per_m2": 1.04, "shortest_distance_across_A": 2.51, "contact_potential_eV": 0.04}, "standard_errors": {}, "definitions": {"work_of_separation_J_per_m2": "The energy to part the interface into two relaxed slabs, with the film still strained.", "shortest_distance_across_A": "The shortest distance between an atom of the substrate and one of the film.", "contact_potential_eV": "The film's work function less the substrate's, on the bare faces that join."}, "search": ["the learned potential PET-MAD, with D3's dispersion, relaxed 32 placings, and has a work of separation of 1.19 J/m² for this one", "Mo₃Te₄ ends, before relaxing and in one cell of its face, in Te, MoTe at 0.8 Å, Te at 1.0 Å, MoTe at 2.0 Å", "CoSi₂ ends, before relaxing and in one cell of its face, in CoSi₂, CoSi₂ at 1.9 Å"], "other_endings": [], "bonding": "shortest distance across 2.51 Å (Si–Te, the film's atom first); contacts within 1.17 times their covalent radii and 0.7 Å of both atoms' shortest: Si–Te 4.0 per nm² at 2.51–2.76 Å, Co–Te 5.3 per nm² at 2.56–2.84 Å, Si–Mo 2.0 per nm² at 2.63–3.03 Å, Co–Mo 2.6 per nm² at 2.80–3.17 Å", "structure": {"cell_A": [[-7.424, 7.107, 0.0], [-6.494, -14.214, 0.0], [0.0, 0.0, 40.32]], "symbols": "Te Te Mo Te Te Mo Mo Mo Mo Te Te Mo Te Te Te Te Mo Te Te Mo Mo Mo Mo Te Te Mo Te Te Te Te Mo Te Te Mo Mo Mo Mo Te Te Mo Te Te Te Te Mo Te Te Mo Mo Mo Mo Te Te Mo Te Te Te Te Mo Te Te Mo Mo Mo Mo Te Te Mo Te Te Te Te Mo Te Te Mo Mo Mo Mo Te Te Mo Te Te Co Si Si Co Si Si Co Si Si Co Si Si Co Si Si Co Si Si Co Si Si Co Si Si Co Si Si Co Si Si Co Si Si Co Si Si Co Si Si Co Si Si Co Si Si Co Si Si Co Si Si Co Si Si Co Si Si Co Si Si Co Si Si Co Si Si Co Si Si Co Si Si Co Si Si Co Si Si Co Si Si Co Si Si Co Si Si Co Si Si Co Si Si Co Si Si Co Si Si Co Si Si Co Si Si Co Si Si Co Si Si Co Si Si Co Si Si Co Si Si Co Si Si Co Si Si Co Si Si Co Si Si Co Si Si Co Si Si Co Si Si Co Si Si Co Si Si Co Si Si Co Si Si Co Si Si Co Si Si Co Si Si Co Si Si Co Si Si", "substrate_atoms": 84, "positions_from_the_learned_potential_A": [[-5.64, -3.38, 7.33], [-1.98, -2.08, 8.0], [-3.33, -4.42, 8.33], [-4.68, -6.83, 8.3], [-8.52, 1.33, 9.17], [-4.31, -2.27, 9.48], [-5.66, -4.6, 9.77], [-2.08, -3.42, 10.39], [-3.45, -5.81, 10.64], [-6.63, -2.26, 10.94], [-3.08, -1.23, 11.79], [-4.39, -3.63, 11.89], [-5.75, -6.0, 12.12], [-9.41, 2.34, 12.77], [-5.43, -2.98, 14.45], [-1.7, -1.72, 14.98], [-3.03, -4.11, 15.31], [-4.33, -6.55, 15.5], [-8.18, 1.66, 16.11], [-3.96, -1.93, 16.55], [-5.27, -4.28, 16.83], [-1.65, -3.06, 17.32], [-3.0, -5.47, 17.67], [-6.2, -2.03, 18.12], [-2.49, -0.88, 18.78], [-3.88, -3.24, 19.02], [-5.21, -5.63, 19.22], [-8.83, 2.66, 19.52], [-5.95, 3.73, 7.33], [-8.78, -9.19, 8.0], [-3.64, 2.69, 8.33], [-4.99, 0.28, 8.3], [-1.4, 1.33, 9.17], [-11.11, -9.38, 9.48], [-5.97, 2.5, 9.77], [-8.88, -10.52, 10.39], [-3.76, 1.3, 10.64], [-6.94, 4.85, 10.94], [-9.88, -8.34, 11.79], [-4.7, 3.47, 11.89], [-6.06, 1.1, 12.12], [-8.79, -11.88, 12.77], [-5.74, 4.12, 14.45], [-8.47, -8.89, 15.1], [-3.34, 2.97, 15.32], [-4.67, 0.57, 15.38], [-7.55, -12.58, 16.15], [-10.77, -9.11, 16.59], [-5.63, 2.76, 16.79], [-8.51, -10.29, 17.44], [-3.37, 1.54, 17.64], [-6.53, 5.06, 18.07], [-9.49, -8.17, 18.89], [-4.35, 3.64, 19.04], [-5.7, 1.22, 19.07], [-8.35, -11.75, 19.66], [-5.33, -10.48, 7.33], [-9.09, -2.08, 8.0], [-10.44, -4.42, 8.33], [-11.8, -6.83, 8.3], [-8.21, -5.78, 9.17], [-11.42, -2.27, 9.48], [-12.77, -4.6, 9.77], [-9.19, -3.42, 10.39], [-10.57, -5.81, 10.64], [-6.32, -9.37, 10.94], [-10.19, -1.23, 11.79], [-11.5, -3.63, 11.89], [-12.86, -6.0, 12.12], [-9.1, -4.77, 12.77], [-5.12, -10.09, 14.45], [-8.78, -1.79, 15.15], [-10.13, -4.16, 15.37], [-11.5, -6.56, 15.43], [-7.85, -5.53, 16.18], [-11.06, -2.01, 16.66], [-12.4, -4.32, 16.87], [-8.76, -3.23, 17.47], [-10.19, -5.61, 17.66], [-5.91, -9.18, 18.22], [-9.58, -0.94, 18.9], [-11.0, -3.43, 19.03], [-12.53, -5.91, 19.15], [-8.61, -4.8, 19.68], [-10.32, -9.19, 32.99], [-6.06, 4.61, 32.94], [-0.43, -0.77, 32.94], [-6.96, 5.47, 31.01], [-13.12, -6.5, 31.11], [-11.23, -8.31, 31.11], [-10.32, -9.19, 29.2], [-6.04, 4.59, 29.14], [-0.45, -0.76, 29.14], [-6.96, 5.47, 27.26], [-13.12, -6.5, 27.27], [-11.23, -8.31, 27.26], [-10.33, -9.18, 25.31], [-6.05, 4.59, 25.36], [-0.44, -0.77, 25.36], [-6.96, 5.47, 23.44], [-13.18, -6.51, 23.36], [-11.25, -8.32, 23.39], [-10.29, -9.05, 21.36], [-6.04, 4.66, 21.44], [-0.44, -0.82, 21.51], [-6.61, -12.74, 32.99], [-2.34, 1.06, 32.94], [-4.14, 2.78, 32.94], [-3.25, 1.92, 31.01], [-9.41, -10.05, 31.11], [-7.51, -11.87, 31.11], [-6.61, -12.74, 29.2], [-2.33, 1.04, 29.14], [-4.16, 2.8, 29.14], [-3.24, 1.92, 27.26], [-9.4, -10.06, 27.27], [-7.52, -11.87, 27.26], [-6.62, -12.75, 25.31], [-2.34, 1.04, 25.35], [-4.16, 2.79, 25.36], [-3.24, 1.94, 23.41], [-9.42, -10.0, 23.39], [-7.5, -11.85, 23.42], [-6.64, -12.7, 21.36], [-2.3, 0.9, 21.74], [-4.07, 2.91, 21.59], [-6.38, 2.36, 32.99], [-8.61, 1.95, 32.94], [-2.98, -3.44, 32.94], [-2.08, -4.3, 31.01], [-1.76, -2.06, 31.11], [-7.28, 3.23, 31.11], [-6.38, 2.36, 29.2], [-8.59, 1.93, 29.14], [-3.0, -3.42, 29.14], [-2.08, -4.3, 27.26], [-1.75, -2.06, 27.27], [-7.29, 3.24, 27.26], [-6.37, 2.36, 25.32], [-8.58, 1.94, 25.37], [-2.97, -3.43, 25.35], [-2.04, -4.32, 23.41], [-1.75, -2.05, 23.35], [-7.2, 3.25, 23.36], [-6.23, 2.33, 21.39], [-8.44, 1.73, 21.79], [-2.98, -3.44, 21.58], [-2.66, -1.19, 32.99], [-4.9, -1.61, 32.94], [-6.7, 0.12, 32.94], [-5.8, -0.74, 31.01], [-5.47, 1.5, 31.11], [-3.57, -0.32, 31.11], [-2.67, -1.19, 29.2], [-4.88, -1.62, 29.14], [-6.71, 0.13, 29.14], [-5.79, -0.74, 27.26], [-5.46, 1.49, 27.27], [-3.58, -0.32, 27.26], [-2.65, -1.2, 25.31], [-4.86, -1.62, 25.39], [-6.7, 0.13, 25.36], [-5.79, -0.77, 23.48], [-5.46, 1.47, 23.4], [-3.6, -0.37, 23.41], [-2.72, -1.21, 21.34], [-4.94, -1.68, 21.49], [-6.71, -0.02, 21.54], [-8.93, -0.3, 32.99], [-3.73, -7.83, 32.94], [-5.54, -6.1, 32.94], [-4.64, -6.96, 31.01], [-4.31, -4.72, 31.11], [-9.84, 0.57, 31.11], [-8.93, -0.3, 29.2], [-3.72, -7.84, 29.14], [-5.55, -6.09, 29.14], [-4.63, -6.96, 27.26], [-4.3, -4.73, 27.27], [-9.84, 0.57, 27.26], [-8.92, -0.3, 25.35], [-3.71, -7.85, 25.42], [-5.57, -6.08, 25.42], [-4.66, -6.96, 23.58], [-4.28, -4.74, 23.43], [-9.86, 0.52, 23.45], [-8.95, -0.41, 21.47], [-3.77, -7.87, 21.68], [-5.6, -6.18, 21.75], [-5.21, -3.86, 32.99], [-7.45, -4.27, 32.94], [-9.25, -2.55, 32.94], [-8.35, -3.41, 31.01], [-8.02, -1.17, 31.11], [-6.12, -2.98, 31.11], [-5.22, -3.86, 29.2], [-7.43, -4.29, 29.14], [-9.26, -2.53, 29.14], [-8.35, -3.41, 27.26], [-8.01, -1.17, 27.27], [-6.13, -2.98, 27.26], [-5.19, -3.86, 25.35], [-7.41, -4.28, 25.4], [-9.26, -2.53, 25.39], [-8.33, -3.4, 23.51], [-8.02, -1.17, 23.44], [-6.05, -2.97, 23.46], [-5.16, -3.96, 21.42], [-7.29, -4.27, 21.83], [-9.33, -2.6, 21.66], [-11.48, -2.97, 32.99], [-6.29, -10.49, 32.94], [-8.09, -8.77, 32.94], [-7.19, -9.63, 31.01], [-6.86, -7.39, 31.11], [-4.96, -9.2, 31.11], [-11.48, -2.97, 29.2], [-6.27, -10.51, 29.14], [-8.1, -8.75, 29.14], [-7.19, -9.63, 27.26], [-6.85, -7.39, 27.27], [-4.97, -9.2, 27.26], [-11.48, -2.96, 25.4], [-6.27, -10.52, 25.4], [-8.13, -8.74, 25.42], [-7.21, -9.63, 23.55], [-6.9, -7.4, 23.51], [-4.99, -9.2, 23.52], [-11.51, -2.95, 21.62], [-6.27, -10.4, 21.63], [-8.03, -8.71, 21.64], [-7.77, -6.52, 32.99], [-10.0, -6.94, 32.94], [-11.8, -5.22, 32.94], [-10.9, -6.08, 31.01], [-10.57, -3.84, 31.11], [-8.67, -5.65, 31.11], [-7.77, -6.52, 29.2], [-9.98, -6.96, 29.14], [-11.82, -5.2, 29.14], [-10.9, -6.07, 27.26], [-10.56, -3.84, 27.27], [-8.68, -5.65, 27.26], [-7.8, -6.51, 25.38], [-10.02, -6.95, 25.37], [-11.84, -5.19, 25.41], [-10.98, -6.04, 23.49], [-10.58, -3.81, 23.52], [-8.72, -5.63, 23.52], [-7.83, -6.45, 21.59], [-10.01, -6.91, 21.74], [-11.82, -5.11, 21.6]], "relaxed_positions_A": [[-5.64, -3.38, 7.33], [-1.98, -2.08, 8.0], [-3.33, -4.42, 8.33], [-4.68, -6.83, 8.3], [-8.52, 1.33, 9.17], [-4.31, -2.27, 9.48], [-5.66, -4.6, 9.77], [-2.08, -3.42, 10.39], [-3.45, -5.81, 10.64], [-6.63, -2.26, 10.94], [-3.08, -1.23, 11.79], [-4.39, -3.63, 11.89], [-5.75, -6.0, 12.12], [-9.41, 2.34, 12.77], [-5.43, -2.98, 14.45], [-1.7, -1.72, 14.99], [-3.03, -4.11, 15.32], [-4.32, -6.53, 15.51], [-8.19, 1.66, 16.12], [-3.97, -1.93, 16.56], [-5.27, -4.29, 16.85], [-1.66, -3.05, 17.34], [-3.0, -5.46, 17.7], [-6.23, -2.04, 18.1], [-2.51, -0.87, 18.78], [-3.92, -3.21, 19.07], [-5.2, -5.65, 19.25], [-8.85, 2.72, 19.56], [-5.95, 3.73, 7.33], [-8.78, -9.19, 8.0], [-3.64, 2.69, 8.33], [-4.99, 0.28, 8.3], [-1.4, 1.33, 9.17], [-11.11, -9.38, 9.48], [-5.97, 2.5, 9.77], [-8.88, -10.52, 10.39], [-3.76, 1.3, 10.64], [-6.94, 4.85, 10.94], [-9.88, -8.34, 11.79], [-4.7, 3.47, 11.89], [-6.06, 1.1, 12.12], [-8.79, -11.88, 12.77], [-5.74, 4.12, 14.45], [-8.46, -8.94, 15.08], [-3.35, 2.92, 15.33], [-4.7, 0.56, 15.4], [-7.57, -12.6, 16.17], [-10.76, -9.12, 16.6], [-5.68, 2.75, 16.79], [-8.5, -10.28, 17.43], [-3.4, 1.56, 17.66], [-6.53, 5.08, 18.04], [-9.49, -8.19, 18.87], [-4.41, 3.66, 19.13], [-5.74, 1.22, 19.07], [-8.37, -11.64, 19.69], [-5.33, -10.48, 7.33], [-9.09, -2.08, 8.0], [-10.44, -4.42, 8.33], [-11.8, -6.83, 8.3], [-8.21, -5.78, 9.17], [-11.42, -2.27, 9.48], [-12.77, -4.6, 9.77], [-9.19, -3.42, 10.39], [-10.57, -5.81, 10.64], [-6.32, -9.37, 10.94], [-10.19, -1.23, 11.79], [-11.5, -3.63, 11.89], [-12.86, -6.0, 12.12], [-9.1, -4.77, 12.77], [-5.12, -10.09, 14.45], [-8.78, -1.8, 15.13], [-10.13, -4.18, 15.37], [-11.48, -6.58, 15.44], [-7.85, -5.53, 16.19], [-11.07, -2.01, 16.61], [-12.41, -4.34, 16.87], [-8.78, -3.22, 17.46], [-10.19, -5.6, 17.66], [-5.92, -9.14, 18.13], [-9.6, -0.91, 18.87], [-11.03, -3.4, 18.96], [-12.52, -5.92, 19.21], [-8.66, -4.78, 19.72], [-10.34, -9.16, 33.05], [-6.08, 4.64, 33.0], [-0.46, -0.75, 33.0], [-6.98, 5.5, 31.07], [-13.15, -6.47, 31.17], [-11.25, -8.29, 31.17], [-10.35, -9.16, 29.26], [-6.06, 4.62, 29.2], [-0.48, -0.73, 29.2], [-6.98, 5.5, 27.33], [-13.14, -6.48, 27.33], [-11.26, -8.28, 27.33], [-10.35, -9.15, 25.38], [-6.08, 4.63, 25.4], [-0.46, -0.74, 25.41], [-6.99, 5.51, 23.46], [-13.21, -6.46, 23.41], [-11.27, -8.29, 23.46], [-10.33, -9.03, 21.42], [-6.06, 4.71, 21.44], [-0.48, -0.78, 21.57], [-6.63, -12.71, 33.05], [-2.37, 1.09, 33.0], [-4.17, 2.81, 33.0], [-3.27, 1.95, 31.07], [-9.43, -10.03, 31.17], [-7.54, -11.84, 31.17], [-6.63, -12.71, 29.26], [-2.35, 1.07, 29.2], [-4.19, 2.82, 29.2], [-3.27, 1.95, 27.33], [-9.43, -10.03, 27.33], [-7.54, -11.84, 27.33], [-6.64, -12.73, 25.37], [-2.37, 1.08, 25.4], [-4.17, 2.82, 25.4], [-3.27, 1.96, 23.44], [-9.45, -9.97, 23.44], [-7.54, -11.83, 23.46], [-6.72, -12.68, 21.35], [-2.39, 0.93, 21.75], [-4.12, 2.93, 21.64], [-6.4, 2.39, 33.05], [-8.63, 1.97, 33.0], [-3.01, -3.41, 33.0], [-2.11, -4.27, 31.07], [-1.78, -2.03, 31.17], [-7.31, 3.26, 31.17], [-6.4, 2.39, 29.26], [-8.62, 1.96, 29.2], [-3.03, -3.39, 29.2], [-2.11, -4.27, 27.33], [-1.78, -2.03, 27.33], [-7.31, 3.27, 27.33], [-6.39, 2.39, 25.36], [-8.61, 1.97, 25.42], [-2.99, -3.41, 25.39], [-2.06, -4.3, 23.46], [-1.79, -2.03, 23.41], [-7.23, 3.29, 23.42], [-6.27, 2.42, 21.37], [-8.48, 1.76, 21.85], [-2.98, -3.42, 21.63], [-2.69, -1.16, 33.05], [-4.92, -1.58, 33.0], [-6.72, 0.14, 33.0], [-5.82, -0.72, 31.07], [-5.49, 1.52, 31.17], [-3.6, -0.29, 31.17], [-2.69, -1.16, 29.26], [-4.9, -1.6, 29.2], [-6.74, 0.16, 29.2], [-5.82, -0.72, 27.33], [-5.49, 1.52, 27.33], [-3.6, -0.29, 27.33], [-2.68, -1.17, 25.36], [-4.9, -1.59, 25.42], [-6.73, 0.16, 25.41], [-5.82, -0.71, 23.47], [-5.49, 1.53, 23.43], [-3.62, -0.34, 23.47], [-2.74, -1.18, 21.37], [-4.95, -1.65, 21.55], [-6.74, 0.05, 21.56], [-8.95, -0.28, 33.05], [-3.76, -7.8, 33.0], [-5.56, -6.08, 33.0], [-4.66, -6.94, 31.07], [-4.33, -4.7, 31.17], [-9.86, 0.6, 31.17], [-8.95, -0.28, 29.26], [-3.74, -7.82, 29.2], [-5.58, -6.06, 29.2], [-4.66, -6.94, 27.33], [-4.33, -4.7, 27.33], [-9.86, 0.6, 27.33], [-8.95, -0.27, 25.41], [-3.75, -7.81, 25.44], [-5.59, -6.05, 25.44], [-4.68, -6.92, 23.53], [-4.3, -4.69, 23.49], [-9.88, 0.55, 23.51], [-8.95, -0.38, 21.51], [-3.73, -7.85, 21.72], [-5.69, -6.09, 21.79], [-5.24, -3.83, 33.05], [-7.47, -4.24, 33.0], [-9.27, -2.52, 33.0], [-8.37, -3.38, 31.07], [-8.04, -1.14, 31.17], [-6.15, -2.96, 31.17], [-5.24, -3.83, 29.26], [-7.45, -4.26, 29.2], [-9.29, -2.51, 29.2], [-8.37, -3.38, 27.33], [-8.04, -1.15, 27.33], [-6.15, -2.95, 27.33], [-5.21, -3.82, 25.4], [-7.44, -4.25, 25.45], [-9.28, -2.5, 25.44], [-8.35, -3.38, 23.56], [-8.04, -1.14, 23.51], [-6.08, -2.94, 23.52], [-5.17, -3.89, 21.48], [-7.31, -4.19, 21.83], [-9.36, -2.56, 21.73], [-11.5, -2.94, 33.05], [-6.31, -10.46, 33.0], [-8.11, -8.74, 33.0], [-7.21, -9.6, 31.07], [-6.88, -7.36, 31.17], [-4.99, -9.18, 31.17], [-11.51, -2.94, 29.26], [-6.29, -10.48, 29.2], [-8.13, -8.72, 29.2], [-7.21, -9.6, 27.33], [-6.88, -7.36, 27.33], [-4.99, -9.17, 27.33], [-11.51, -2.93, 25.45], [-6.3, -10.48, 25.44], [-8.14, -8.72, 25.46], [-7.24, -9.6, 23.57], [-6.93, -7.36, 23.57], [-5.02, -9.16, 23.59], [-11.55, -2.9, 21.69], [-6.3, -10.37, 21.67], [-8.06, -8.64, 21.68], [-7.79, -6.49, 33.05], [-10.02, -6.91, 33.0], [-11.82, -5.19, 33.0], [-10.93, -6.05, 31.07], [-10.6, -3.81, 31.17], [-8.7, -5.62, 31.17], [-7.79, -6.49, 29.26], [-10.01, -6.93, 29.2], [-11.84, -5.17, 29.2], [-10.92, -6.05, 27.33], [-10.59, -3.81, 27.33], [-8.7, -5.62, 27.33], [-7.82, -6.48, 25.44], [-10.04, -6.92, 25.41], [-11.86, -5.17, 25.44], [-11.0, -6.0, 23.49], [-10.6, -3.77, 23.57], [-8.75, -5.6, 23.59], [-7.88, -6.4, 21.66], [-10.05, -6.9, 21.77], [-11.91, -5.04, 21.66]], "largest_force_eV_per_A": 0.064}, "run_times": ["structure search with the learned potential PET-MAD and D3 (252 atoms): 422 s on 16 vCPUs (AMD EPYC).", "r²SCAN+rVV10 relaxation of a slab in our DFT code, 3 runs (84 to 252 atoms): 177 to 1,284 s each on 16 vCPUs (Intel Xeon).", "r²SCAN+rVV10 single point of a slab in our DFT code, 3 runs (84 to 252 atoms): 114 to 747 s each on 16 vCPUs (Intel Xeon)."]}